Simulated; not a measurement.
{"formula": "NiMnO2(OH)", "space_group": "Cmc2_1", "property": "phonon spectrum", "method": {"name": "harmonic phonons by finite displacements in r²SCAN+U", "program": "The DFT code for the forces and phonopy 4.13 for the interpolation, with our own scripts for the force constants and sums", "known_error": "In our tests of r²SCAN on magnetic insulators, mostly with a U, the highest optical frequency at Γ, without any longitudinal shift, was typically 1% from the measured one and at worst 35% (17 crystals), and the entropy, which lacks the spins' part, up to 22% too low (4)."}, "notes": ["The force constants are from frozen waves at 12 distinct wavevectors, on a superlattice that is at least 10 Å across.", "Its magnetic state has less symmetry than its space group, as has any distortion that comes with it, which can split modes, and where it makes two kinds of one named point, the softer is listed.", "The LO–TO splitting is from Born charges and ε∞ found by perturbation theory with PBEsol+U, on the crystal as relaxed in PBEsol+U, with a U of 3.9 eV on Mn and 6.2 eV on Ni, so the longitudinal modes and the highest frequency are less sure than the rest.", "The optical frequencies at Γ are without the shift of the longitudinal modes.", "The sums over the modes are given whether or not the crystal survives to each temperature, and leave out anharmonicity, thermal expansion and the spins' part.", "An instability between the calculated wavevectors could be missed, as could a weak one to a uniform strain.", "The Debye temperature is that of a Debye spectrum with the same mean frequency, and can lie far from the usual one, which rests on the sound waves.", "The dispersion's lines are in the reciprocal axes of the conventional cell, and run from Γ up to the wave that doubles the primitive cell. A point with * is interpolated, which is least sure for the lowest branches, and can make a real mode imaginary. At ζ = 0 the longitudinal modes have their shift for that direction. The moments make some equivalent directions unlike. Each line is only one of those, and its indices don't say which.", "Wavevectors q are in the reciprocal axes of the conventional cell. After ≡ comes the shortest equivalent one.", "The remaining notes are on the crystal's structure and ground state.", "In our tests on oxides, the gap in r²SCAN with a U missed measured ones by 0.5 eV on average, and was about as often too wide as too narrow.", "r²SCAN+U can choose the wrong magnetic order, or give one to a crystal that really has none."], "caution": "The crystal's structure or ground state is in some doubt; see the notes after the results.", "values": {"has_imaginary_modes": false, "highest_frequency_cm-1": 3039, "optical_frequencies_at_gamma_cm-1": [108, 128, 134, 170, 183, 207, 211, 231, 269, 316, 333, 342, 376, 377, 384, 398, 437, 446, 451, 456, 492, 512, 517, 582, 618, 656, 669, 1088, 1093, 1162, 1169, 2912, 2969], "highest_longitudinal_frequency_at_gamma_cm-1": 3039, "frequencies_at_zone_boundary_cm-1": {"q = (1, 0, 0) ≡ (0, 1, 0)": [66, 73, 81, 82, 148, 153, 176, 180, 184, 210, 240, 264, 333, 334, 334, 353, 376, 383, 407, 441, 444, 453, 455, 498, 506, 523, 587, 651, 690, 698, 1089, 1093, 1162, 1170, 2979, 3014], "q = (0, 0, 1/2)": [98, 98, 101, 101, 150, 150, 157, 157, 202, 202, 250, 250, 334, 334, 363, 363, 379, 379, 449, 449, 453, 453, 494, 494, 514, 514, 604, 604, 658, 658, 1091, 1091, 1178, 1178, 2934, 2934], "q = (1, 0, 1/2) ≡ (0, 1, 1/2)": [104, 104, 106, 106, 148, 148, 180, 180, 191, 191, 259, 259, 327, 327, 363, 363, 388, 388, 428, 428, 448, 448, 478, 478, 515, 515, 622, 622, 666, 666, 1091, 1091, 1178, 1178, 2956, 2956], "q = (1/2, 1/2, 0)": [165, 181, 184, 191, 197, 216, 231, 248, 272, 278, 288, 290, 322, 362, 366, 381, 381, 384, 414, 443, 443, 453, 494, 501, 522, 525, 583, 585, 605, 629, 1152, 1154, 1163, 1172, 2900, 2902], "q = (1/2, 1/2, 1/2)": [173, 173, 192, 192, 219, 219, 230, 230, 255, 255, 296, 296, 350, 350, 367, 367, 387, 387, 431, 431, 454, 454, 499, 499, 523, 523, 580, 580, 615, 615, 1152, 1152, 1165, 1165, 2901, 2901]}, "dispersion_cm-1": {"(ζ, 0, 0)": {"ζ = 0": [0, 0, 0, 108, 129, 134, 170, 183, 207, 211, 231, 269, 316, 333, 342, 376, 377, 398, 405, 437, 446, 456, 459, 492, 512, 582, 618, 652, 658, 669, 1088, 1100, 1163, 1169, 2912, 2969], "ζ = 1/2*": [165, 181, 185, 190, 197, 216, 229, 250, 272, 277, 287, 289, 322, 364, 366, 374, 383, 389, 415, 437, 447, 454, 490, 505, 522, 524, 581, 588, 604, 630, 1152, 1154, 1163, 1172, 2899, 2902], "ζ = 1": [66, 73, 81, 82, 148, 153, 176, 180, 184, 210, 240, 264, 333, 334, 334, 353, 376, 383, 407, 441, 444, 453, 455, 498, 506, 523, 587, 651, 690, 698, 1089, 1093, 1162, 1170, 2979, 3014]}, "(0, ζ, 0)": {"ζ = 0": [0, 0, 0, 108, 128, 134, 170, 183, 207, 211, 247, 269, 317, 333, 345, 376, 384, 388, 398, 437, 446, 451, 457, 498, 512, 517, 582, 655, 669, 701, 1088, 1093, 1163, 1169, 2969, 3039], "ζ = 1/2*": [38, 40, 82, 106, 109, 146, 175, 183, 197, 222, 234, 269, 321, 333, 344, 364, 376, 383, 408, 438, 444, 453, 456, 498, 508, 521, 585, 652, 680, 701, 1088, 1093, 1163, 1170, 2973, 3028], "ζ = 1": [66, 73, 81, 82, 148, 153, 176, 180, 184, 210, 240, 264, 333, 334, 334, 353, 376, 383, 407, 441, 444, 453, 455, 498, 506, 523, 587, 651, 690, 698, 1089, 1093, 1162, 1170, 2979, 3014]}, "(0, 0, ζ)": {"ζ = 0": [0, 0, 0, 111, 128, 134, 170, 183, 207, 211, 231, 292, 316, 333, 342, 377, 384, 387, 436, 446, 451, 456, 490, 492, 512, 517, 592, 618, 656, 669, 1088, 1093, 1163, 1181, 2912, 2971], "ζ = 1/4*": [52, 53, 93, 126, 132, 135, 162, 171, 190, 214, 229, 307, 311, 330, 343, 378, 380, 384, 441, 447, 451, 459, 492, 493, 512, 516, 595, 614, 655, 665, 1089, 1093, 1169, 1182, 2917, 2958], "ζ = 1/2": [98, 98, 101, 101, 150, 150, 157, 157, 202, 202, 250, 250, 334, 334, 363, 363, 379, 379, 449, 449, 453, 453, 494, 494, 514, 514, 604, 604, 658, 658, 1091, 1091, 1178, 1178, 2934, 2934]}}, "density_of_states": {"bin_width_cm-1": 200, "percent_of_modes": [18, 32, 26, 8, 0, 11, 0, 0, 0, 0, 0, 0, 0, 0, 6, 0]}, "mean_frequency_cm-1": 590, "mean_frequency_by_element_cm-1": {"Ni": 232, "Mn": 281, "O": 457, "H": 1658}, "debye_temperature_of_the_mean_frequency_K": 1132, "widest_gap_cm-1": 1715, "branch_groups": [{"branches": 30, "range_cm-1": [0, 701], "kinetic_energy_percent": {"O": 59, "Mn": 20, "Ni": 20}}, {"branches": 4, "range_cm-1": [1088, 1182], "kinetic_energy_percent": {"H": 95}}, {"branches": 2, "range_cm-1": [2897, 3039], "kinetic_energy_percent": {"H": 93}}], "zero_point_energy_meV_per_atom": 109.7, "vibrational_free_energy_meV_per_atom": {"50 K": 110, "100 K": 109, "200 K": 103, "298 K": 91, "600 K": 23, "1000 K": -116}, "vibrational_entropy_J_per_K_mol_atoms": {"50 K": 0.5, "100 K": 2.7, "200 K": 8.8, "298 K": 14.5, "600 K": 27.7, "1000 K": 38.9}, "isochoric_heat_capacity_J_per_K_mol_atoms": {"50 K": 1.4, "100 K": 5.5, "200 K": 12.4, "298 K": 16.3, "600 K": 20.9, "1000 K": 22.8}, "isochoric_specific_heat_at_298_K_J_per_g_K": 0.601, "mean_on_site_force_constant_N_per_m": {"Ni": 221, "Mn": 329, "O": 263, "H": 208}, "rms_displacement_along_one_axis_at_298_K_Å": {"Ni": 0.066, "Mn": 0.065, "O": 0.075, "H": 0.127}, "rms_displacement_along_one_axis_at_0_K_Å": {"Ni": 0.039, "Mn": 0.038, "O": 0.054, "H": 0.117}, "rms_displacement_by_axis_at_298_K_Å": {"Ni": {"a": 0.065, "b": 0.07, "c": 0.062}, "Mn": {"a": 0.056, "b": 0.061, "c": 0.076}, "O": {"a": 0.069, "b": 0.07, "c": 0.084}, "H": {"a": 0.137, "b": 0.106, "c": 0.136}}}, "structure": {"cell": {"a": 2.866, "b": 14.623, "c": 5.281}, "sites": [["Ni", "4a", 0, 0.0015, 0], ["Mn", "4a", 0, 0.3058, 0.2631], ["O", "4a", 0, 0.1059, 0.7443], ["O", "4a", 0, 0.2735, 0.8611], ["O", "4a", 0, 0.4481, 0.7519], ["H", "4a", 0, 0.38, 0.7771]], "relaxed_in": "r²SCAN+U (U = 2.4 eV on Ni and 1.7 eV on Mn)", "starting_structure": "a calculated one from the Materials Cloud three-dimensional crystals database, as copied in the data set Massive Atomic Diversity"}, "ground_state": {"method": "r²SCAN+U", "program": "dft", "energy_above_hull_meV_per_atom": 0, "magnetic_order": "antiferromagnetic"}, "notes_on_the_results": {"notes": ["The zone's boundary is listed only where a wave doubles the cell. The softest mode there has 66% of its kinetic energy on Ni and 29% on O, and moves the atoms mostly along c.", "The forces are those of its calculated antiferromagnetic order at 0 K.", "The remaining notes are on the crystal's structure and ground state.", "In its magnetic order, a distortion shifts atoms by up to 0.01 Å, which is averaged out in the structure that is given."]}, "run_times": {"this_property": ["r²SCAN+U single point, 235 runs (spin-polarised): from 21 s (24 atoms, 128 k-points) to 2.0 min (48 atoms, 4×4×4 k-mesh) on 16 vCPUs (AMD EPYC), summing to 3.6 h.", "PBEsol+U single point, 4 runs (24 atoms, spin-polarised): from 12 s (24 k-points, light settings) to 24 s (48 k-points) on 4 vCPUs (AMD EPYC), summing to 72 s.", "PBEsol+U single point (24 atoms, 180 k-points, spin-polarised): 24 s on 16 vCPUs (AMD EPYC).", "PBEsol+U search for the lowest filling of the orbitals, 2 runs (24 atoms, 12 k-points, spin-polarised, light settings): 14 to 16 s each on 4 vCPUs (AMD EPYC).", "PBEsol+U relaxation (24 atoms, 48 k-points, spin-polarised, 7 steps): 18 s on 16 vCPUs (AMD EPYC).", "PBEsol+U single point with band energies, 2 runs (24 atoms, 180 k-points, spin-polarised): 31 s (bands at 24 k-points) and 41 s (bands at 101 k-points) on 16 vCPUs (AMD EPYC).", "PBEsol+U DFPT permittivity and Born charges with their ground state (24 atoms, 72 k-points, further k-points of its own for the field's response, spin-polarised): 72 s on 16 vCPUs (AMD EPYC).", "phonopy, phonon spectrum and thermal properties from given force constants (12 atoms): 5 s on 4 vCPUs (AMD EPYC).", "phonopy, phonon density of states from given force constants (12 atoms): 3 s on 4 vCPUs (AMD EPYC).", "phonopy, phonon dispersion from given force constants (12 atoms): 2 s on 4 vCPUs (AMD EPYC).", "Together these used 59 vCPU-hours."]}}